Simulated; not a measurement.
{"material": "amorphous Si₈₁Zr₁₀B₉ oxynitride with 16% N", "nominal_atomic_percent": {"B": 3.2, "N": 10.31, "O": 54.11, "Si": 28.82, "Zr": 3.56}, "how_its_cells_were_made": "The learned potential PET-MAD-S 1.6 cooled 6 melts of about 103 atoms (starting temperature 4000 to 4500 K) at 110 to 120 K/ps, with its pressure corrected to DFT's, to 45% of their starting temperature, and then to 300 K in a few ps. VASP, in r²SCAN+rVV10 without spin, then relaxed each glass's atoms and volume at 0 K. Springs kept the hot anions from pairing. So fast a quench leaves more disorder than a real glass has, and the composition may really crystallise or unmix.", "cell": "Number 3 of 6. One cell's values scatter about the glass's.", "atoms_in_the_cell": {"B": 3, "N": 11, "O": 56, "Si": 30, "Zr": 4}, "structure": {"method": "A learned potential's quench, last relaxed in r²SCAN+rVV10 by our DFT code.", "cubic_cell_side_angstrom": 11.223, "positions_angstrom": {"B": [[1.6, 8.46, 2.73], [10.57, 3.17, 6.86], [7.33, 7.14, 1.92]], "N": [[7.28, 3.25, 11.21], [1.18, 9.81, 0.27], [7.46, 10.11, 0.9], [9.13, 8.6, 5.32], [4.26, 3.57, 4.23], [5.37, 9.36, 2.66], [8.22, 8.0, 2.62], [9.4, 10.47, 3.12], [8.61, 0.26, 5.63], [7.13, 1.17, 7.34], [8.59, 1.36, 1.49]], "O": [[6.08, 10.69, 4.89], [5.15, 11.14, 8.36], [10.84, 3.97, 7.93], [5.49, 2.4, 9.26], [10.38, 1.83, 3.74], [1.0, 4.96, 9.94], [1.48, 9.84, 2.95], [10.5, 2.7, 10.16], [6.44, 1.99, 4.96], [2.94, 11.12, 9.76], [5.1, 8.17, 6.71], [6.41, 2.93, 2.5], [9.87, 8.96, 0.77], [1.37, 3.43, 3.95], [3.04, 7.04, 10.22], [9.55, 4.96, 10.2], [7.04, 4.35, 4.54], [4.47, 6.41, 4.12], [8.98, 6.0, 4.1], [4.25, 6.6, 1.47], [7.11, 5.76, 10.44], [6.56, 7.65, 0.89], [9.19, 2.89, 6.55], [1.65, 0.96, 4.44], [0.26, 2.58, 6.09], [0.37, 7.34, 10.69], [3.76, 9.98, 4.58], [7.57, 8.16, 7.72], [4.94, 1.7, 0.51], [0.1, 0.61, 1.71], [2.66, 7.82, 3.26], [2.77, 0.33, 1.33], [5.37, 7.39, 9.23], [8.75, 3.91, 2.4], [4.79, 9.06, 11.09], [10.28, 8.31, 7.74], [6.87, 7.39, 4.8], [7.04, 0.6, 10.12], [0.68, 7.82, 1.98], [4.74, 4.25, 10.94], [11.05, 10.57, 5.38], [0.66, 0.7, 9.78], [1.27, 6.96, 8.27], [2.5, 5.19, 2.77], [4.66, 0.85, 2.98], [8.94, 6.21, 6.77], [9.48, 0.17, 10.58], [3.56, 9.09, 8.55], [9.86, 1.02, 8.16], [7.81, 3.96, 8.58], [2.78, 11.15, 7.05], [6.25, 5.85, 7.31], [1.42, 8.68, 6.33], [7.07, 5.85, 2.26], [0.95, 9.52, 8.84], [3.01, 2.79, 1.99]], "Si": [[8.37, 7.54, 4.25], [1.45, 6.53, 9.8], [10.82, 4.17, 9.55], [0.59, 2.16, 4.52], [10.38, 1.16, 9.69], [8.06, 0.29, 0.13], [6.11, 7.41, 7.7], [3.47, 6.43, 2.86], [8.98, 7.86, 6.92], [1.37, 10.85, 1.62], [3.85, 1.47, 1.7], [5.95, 9.2, 1.1], [8.76, 9.43, 1.89], [4.1, 8.3, 9.8], [7.98, 4.46, 10.12], [2.87, 3.7, 3.35], [0.16, 8.47, 0.58], [7.78, 2.85, 1.59], [9.92, 0.83, 2.54], [5.81, 3.17, 4.03], [4.94, 10.65, 3.65], [7.99, 4.99, 3.33], [0.69, 8.38, 7.71], [3.6, 10.72, 8.34], [5.59, 2.88, 10.81], [6.92, 0.63, 5.65], [6.23, 1.04, 8.77], [1.43, 10.55, 9.97], [9.58, 10.26, 4.88], [8.81, 1.29, 6.99]], "Zr": [[5.04, 8.13, 4.73], [7.72, 4.71, 6.76], [1.87, 10.44, 5.39], [5.27, 6.09, 11.09]]}}, "density": {"method": "The volume that VASP's r²SCAN+rVV10 gave after the learned potential's quench.", "known_error": "It was 4% from the measured density (root mean square) in 45 oxide glasses and dense films.", "g_per_cm3": 2.69}, "thermal_conductivity": {"method": "Calculated by the harmonic theory of Allen and Feldman, in r²SCAN+rVV10 without spin, by our plane-wave PAW DFT code. That relaxed the cell's atoms again at its volume, to 0.003 eV/Å, and found its force constants by perturbation theory, at 500 eV and Γ. They were interpolated to 4×4×4 wavevectors, with the long-ranged forces of the Born charges. A mode's diffusivity sums its couplings to the others by the heat flux, and we gave that sum's delta function a Gaussian's standard deviation of 1.5 meV, which is four spacings of the lower half of the modes. The modes have Bose–Einstein statistics, and the structure is frozen at every temperature. Anharmonicity, the long free paths of sound waves, any electrons' heat and a film's interfaces are left out.", "known_error": "It usually reads low, and it failed its check on films. For about 55 bulk oxide glasses at room temperature, it gave a median 0.8 of the measured value, and 0.65 to 1.1 for eight in ten. About a quarter of those were measured as diffusivities, which we multiplied by our own heat capacities. For 19 oxide and nitride films the median was 0.8 too, but that range was 0.5 to 1.6, and it predicted the changes between one laboratory's films no better than assuming none. In–Zn and In–Ga–Zn oxides read 0.45 to 0.75, and no oxide of Hf or Zr could be checked. Other temperatures are nearly unchecked, and the cold values can be much lower still, as Si₃N₄'s was at 100 K.", "at_300_k_w_per_m_k": 0.869, "along_x_y_and_z_at_300_k_w_per_m_k": [0.919, 0.816, 0.872], "by_temperature_w_per_m_k": {"100 K": 0.401, "150 K": 0.578, "200 K": 0.705, "250 K": 0.798, "300 K": 0.869, "400 K": 0.966, "500 K": 1.03, "600 K": 1.07}}, "dielectric_response": {"method": "Perturbation theory in r²SCAN+rVV10 by our DFT code, on a shifted 2×2×2 mesh, with the ions' part from the harmonic modes at Γ. One soft mode can dominate that part in a cell.", "known_error": "These weren't themselves checked against measurements. In 356 oxide cells both constants were a median 2% above those of a method in VASP, whose static constant erred by about 25% against measured oxides. That one was 1.6 to 1.8 times too high for five of nine films with much La or Zr, and only 0.4 to 0.6 of the four highest measured constants, those of Nb₂O₅, SrTa₂O₆, LaLuO₃ and a bismuth borate.", "electronic_dielectric_constant": 2.66, "static_dielectric_constant": 5.62, "mean_born_charges_e": {"B": 2.15, "N": -2.09, "O": -1.8, "Si": 3.31, "Zr": 4.49}}, "run_times": ["r²SCAN+rVV10 relaxation, perturbation theory with a field and Allen–Feldman sums in our DFT code (104 atoms): 481 s on 16 vCPUs (AMD EPYC)."]}